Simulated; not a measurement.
{"formula": "C6H20BGaO", "space_group": "P-1", "property": "band gap under pressure", "method": {"name": "r²SCAN+rVV10, from cells of slightly less and more volume with the shape and atoms relaxed, at 0 K", "program": "dft", "known_error": "In our tests of r²SCAN on nine mostly stiff crystals without moments, the gap's dE/d ln V was on average 1.0 eV from the measured one and its dE/dP 7 meV per GPa, though a soft crystal's error per GPa can be many times that."}, "notes": ["The remaining notes are on the crystal's structure and ground state.", "In a crystal of molecules, the gap in r²SCAN+rVV10 was typically 35 to 45% narrower than by G₀W₀ in our tests."], "caution": "Some of these results are doubtful; see the notes after them.", "structure": {"cell": {"a": 7.304, "b": 7.628, "c": 10.194, "alpha": 81.4, "beta": 74.3, "gamma": 63.16}, "sites": [["Ga", "2i", 0.2061, 0.3516, 0.2473], ["H", "2i", 0.0806, 0.5414, 0.724], ["H", "2i", 0.0337, 0.8811, 0.381], ["H", "2i", 0.0749, 0.7109, 0.0611], ["H", "2i", 0.0818, 0.1578, 0.2619], ["H", "2i", 0.115, 0.8922, 0.1234], ["H", "2i", 0.1414, 0.6841, 0.8406], ["H", "2i", 0.1591, 0.6401, 0.4466], ["H", "2i", 0.2133, 0.7122, 0.6326], ["H", "2i", 0.1905, 0.3328, 0.5049], ["H", "2i", 0.2415, 0.0025, 0.7137], ["H", "2i", 0.2615, -0.0163, 0.8837], ["H", "2i", 0.2787, 0.1851, 0.7783], ["H", "2i", 0.2403, 0.391, -0.0118], ["H", "2i", 0.364, 0.1054, 0.4281], ["H", "2i", 0.3787, 0.8428, 0.2216], ["H", "2i", 0.4041, 0.7952, 0.3924], ["H", "2i", 0.4441, 0.2969, 0.4058], ["H", "2i", 0.4115, 0.1531, 0.0353], ["H", "2i", 0.5012, 0.5974, 0.2834], ["H", "2i", 0.478, 0.3514, 0.0278], ["B", "2i", 0.0901, 0.6995, 0.7351], ["C", "2i", 0.0347, 0.7962, 0.1499], ["C", "2i", 0.1634, 0.7357, 0.3566], ["C", "2i", 0.2008, 0.0877, 0.8027], ["C", "2i", 0.3103, 0.2643, 0.4139], ["C", "2i", 0.3741, 0.7431, 0.3099], ["C", "2i", 0.3478, 0.309, 0.0551], ["O", "2i", 0.1224, 0.655, 0.2537]], "relaxed_in": "r²SCAN+rVV10", "starting_structure": "a measured one from the Crystallography Open Database"}, "values": {"gap_slope_with_pressure_meV_per_GPa": null, "gap_slope_with_log_volume_eV": null, "least_direct_gap_slope_with_log_volume_eV": null, "hydrostatic_bulk_modulus_GPa": null}, "ground_state": {"method": "r²SCAN+rVV10", "program": "dft", "energy_above_hull_meV_per_atom": 168, "band_gap_eV": 6.09, "magnetic_order": "none"}, "notes_on_the_results": {"notes": ["Under pressure the cell's shape doesn't follow smoothly, so the numbers that follow may be far off, and don't count as results. With 2% less and more volume (steps of 0.02 in ln V), and the shape and atoms relaxed, the pressure changes by +0.17 and −0.16 GPa, which is a bulk modulus of 8.2 GPa. Each 1% of volume changes a by 0.29%, b by 0.29% and c by 0.31%, and the angles too. The r²SCAN+rVV10 gap changes by +43 meV when squeezed and by −45 meV when stretched, so dE/d ln V is −2.19 eV and dE/dP is 267.8 meV per GPa. The least direct gap changes by +49 meV when squeezed and by −49 meV when stretched, so its dE/d ln V is −2.45 eV and its dE/dP is 299.8 meV per GPa.", "Its elastic constants didn't settle whether the structure is mechanically stable, and these results are for it with its symmetry kept.", "The remaining notes are on the crystal's structure and ground state.", "Its volume ends 10% smaller than in the measured structure from which it began. The calculation leaves out thermal and zero-point expansion."]}, "run_times": {"this_property": ["r²SCAN+rVV10 relaxation in a fixed cell, 11 runs (58 atoms, 90 k-points): from 29 s (1 step) to 3.1 min (9 steps) on 16 vCPUs, summing to 17 min.", "r²SCAN+rVV10 single point with band energies, 3 runs (58 atoms, bands at 54 k-points): from 9 s (18 k-points) to 11 s (24 k-points) on 16 vCPUs (AMD EPYC), summing to 30 s.", "Together these used 4.6 vCPU-hours."]}}